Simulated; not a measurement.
{"formula": "IrSbSe", "space_group": "P2_13", "property": "point defect", "of": {"defect": "O on Se's site"}, "method": {"name": "HSE06 supercell at one k-point, with the atoms held where r²SCAN left them after a search in PBEsol, and corrected for its size", "program": "VASP 6.6.1, with our DFT code for the band gap and the permittivities, and pydefect 0.10.1 for the correction", "known_error": "This sort of defect wasn't checked systematically, but donors' levels deeper than 0.1 eV were 0.3 eV from measured ones on average, and anion vacancies' 0.5 eV."}, "notes": ["An electron that might trap itself beside it wasn't sought. Only the nearest neighbours are listed, so longer bonds may be left out.", "The remaining notes are on the crystal's structure and ground state.", "The gap in r²SCAN is typically 20 to 30% too narrow, by our tests."], "caution": "Some of these results are doubtful; see the notes after them.", "values": {"host_band_gap_eV": 1.91, "stable_charges": [0], "transition_levels": []}, "structure": {"cell": {"a": 6.229}, "sites": [["Ir", "4a", 0.254, 0.254, 0.254], ["Sb", "4a", 0.626, 0.626, 0.626], ["Se", "4a", 0.8703, 0.8703, 0.8703]], "relaxed_in": "r²SCAN", "starting_structure": "a calculated one from the Materials Project"}, "ground_state": {"method": "r²SCAN", "program": "our DFT code", "energy_above_hull_meV_per_atom": 0, "magnetic_order": "none"}, "notes_on_the_results": {"notes": ["Charges from +2 to −2 were calculated, in a supercell of 48 atoms whose images lie 10.8 Å apart. There, at one mean-value k-point, away from Γ, VASP relaxed 13 defect structures with PBEsol, and then, with r²SCAN, the best at each charge that the defect held. A relaxation stops, often at its first step in the second functional, once it is predicted to gain under 4 meV more in the first or 8 meV in the second, and that gain is counted. One that runs out of steps may have up to 50 meV left. The size correction (after Kumagai and Oba) uses a static permittivity of 20.", "VASP then ran HSE06 on one of the defect's structures and on the perfect cell, with the atoms held. Those are the states that were stable in r²SCAN or might become so, and the hybrid hasn't tested any other charge. The valence-band top is the perfect cell's highest level, moved by r²SCAN's step from its k-point to the true top, and the gap of 1.9 eV is HSE06's by our DFT code. These values leave out spin–orbit coupling, which narrows the ground state's gap by 0.07 eV.", "The defect is neutral at every Fermi level, with no level found in the gap. No positive state was found to be stable in the gap. No negative state was found to be stable in the gap.", "Counting from the valence-band top, the study from r²SCAN's energies, in the same gap, has no level in the gap.", "At a charge of 0, it has 1 Sb at 2.08 Å and 3 Ir at 2.58 to 2.68 Å, where Se had 3 Ir at 2.57 Å and 1 Sb at 2.64 Å, and lies 0.3 Å off the site.", "Another form of this crystal is 2 meV per atom lower, so this one may be unstable to a distortion that this supercell can't hold."]}, "run_times": {"this_property": ["Our DFT code, r²SCAN single point (12 atoms, 54 k-points): 10 s on 4 vCPUs (AMD EPYC).", "Our DFT code, HSE06 single point with band energies (12 atoms, 54 k-points, bands at 4 k-points): 95 s on 16 vCPUs (AMD EPYC).", "Our DFT code, r²SCAN single point with band energies (12 atoms, 5×5×5 k-mesh, bands at 4 k-points): 13 s on 4 vCPUs (AMD EPYC).", "Our DFT code, r²SCAN DFPT Γ-point phonons, permittivity and Born charges with their ground state (12 atoms, 54 k-points, further k-points of its own for the field's response): 41 s on 16 vCPUs (AMD EPYC).", "pydefect, finite-size charge corrections, 12 runs: 2 to 3 s each on 4 vCPUs, summing to 28 s.", "Its runs, timed or not, include those on the perfect crystal, and the semilocal search for the defect's structures."]}}